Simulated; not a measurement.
{"formula": "NbRh3", "space_group": "P6_3/mmc", "property": "orbital make-up of the electronic states", "method": {"name": "r²SCAN, with Löwdin's projections of the states", "program": "our DFT code", "known_error": "In our tests on 61 crystals, our DFT code and VASP agreed within 0.05 eV on a centre and 1 point on a share nine times in ten, but another choice of orbitals often changes a share by 10 to 60% of itself, and typically moves a centre by 0.1 eV, or by 0.3 for an early metal's d and 0.7 for a metal's p."}, "notes": ["Our DFT code projects the states on free atoms' orbitals, made orthogonal by Löwdin's method, and our own script averages over energy, so counts and shares are approximate.", "A shell's centre is the mean energy of the middle 80% of its filled states, over all its element's atoms, and its marks are the means around their 10% and 90% points. Its count includes its share of the bonds, so a formally empty shell has one too.", "Energies are from the Fermi level, and states are counted down to −12 eV, or −17 for Nb 4d. A shell may have gaps between its marks, so its centre is a mean and needn't be a level. Weight in a distant band can pull a mark far out, and the centre too.", "Densities of states are of both spins, and are converged to about 5%, except beside narrow peaks and in dips. Those at the Fermi level are averaged over about 0.1 eV, so beside a steep edge they take in its tail.", "The rest of the states lies in shells that aren't named, such as most elements' outer s, or in no orbital, as between the atoms. Most metals' empty p shells aren't projected on, so their neighbours' counts and shares take in part of that weight."], "values": {"filled_shells": {"Nb 4d": {"electrons_per_atom": 4.0, "centre_eV": -2.99, "lower_mark_eV": -5.4, "upper_mark_eV": -0.6}, "Rh 4d": {"electrons_per_atom": 8.2, "centre_eV": -3.05, "lower_mark_eV": -5.2, "upper_mark_eV": -1.0}}, "states_at_the_fermi_level_per_eV_per_atom": 0.6, "mean_states_per_eV_per_atom_in_ranges_from_the_fermi_level": {"−1.5 to 0 eV": 1.03, "−0.3 to 0 eV": 0.61, "0 to 0.3 eV": 0.66, "0 to 1.5 eV": 0.64}, "shares_at_the_fermi_level_percent": {"Rh 4d": 76, "Nb 4d": 14, "the rest": 10}, "states_at_the_fermi_level_per_eV_per_atom_of_its_element": {"Nb 4d": 0.33, "Rh 4d": 0.61}}, "structure": {"cell": {"a": 5.502, "c": 4.409}, "sites": [["Nb", "2c", "1/3", "2/3", 0.25], ["Rh", "6h", 0.8357, 0.6714, 0.25]], "relaxed_in": "r²SCAN", "starting_structure": "a calculated one from the Materials Project"}, "ground_state": {"method": "r²SCAN", "program": "our DFT code", "energy_above_hull_meV_per_atom": 15, "magnetic_order": "none"}, "notes_on_the_results": {"notes": ["Within 1.5 eV of the Fermi level the density of states, per eV and atom and averaged over about 0.1 eV, is highest (1.46) at −1.30 eV. Within 1.5 eV of the Fermi level it is lowest (0.16) at +0.80 eV.", "The remaining notes are on the crystal's structure and ground state.", "The crystal lies 15 meV per atom above another structure of this formula, one from the Materials Project in space group P6_3/mmc too but with its atoms arranged differently."]}, "run_times": {"this_property": ["Our DFT code, r²SCAN single point with density of states (8 atoms, 8×8×8 k-mesh, 2,940-point k-mesh for the density of states): 57 s on 4 vCPUs (Intel Xeon)."]}}